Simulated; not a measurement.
{"film": "amorphous In–Ga–Zn oxide (In:Ga:Zn = 1:2:1)", "defect": "one added H", "method": "Plane-wave PAW DFT in VASP 6.6.1, with the potentials In_d, Ga_d_GW, Zn, O and H, at 450 eV, in a periodic amorphous cell of about 72 metal atoms, made self-consistent at the one k-point (¼, ¼, ¼). Each run begins with a rough one in PBEsol, which in a charged cell gives a BRMIX warning, as it starts from neutral atoms. Every run is a single point at a structure that r²SCAN relaxed in our DFT code, in a cell that a learned potential had quenched. A defect's structure is a minimum from a search about one site. It needn't be the lowest there, nor its charge the stable one. The cell has one defect for about 100 O, and a uniform background cancels any charge. Its O are matched to the perfect film's by the least movement, which also names any vacant site, and a distance from the defect is from the nearest of that site and its H. r²SCAN and LAK are meta-GGAs, and HSE06 is a screened hybrid. A shift is a core electron's binding energy, as XPS sees it, less its element's mean in the perfect cell. An initial-state shift has no hole, and is that of the depth of r²SCAN's 1s level, for the metals too. A shift with the hole comes from the cost in total energy of taking an electron from one atom's O 1s, In 3d, Ga 2p or Zn 2p shell and out of the cell, while the valence electrons relax, without spin, and the atoms and the other core electrons are held. That cost less the 1s level's depth is set against its mean over eight O, or two atoms of that metal, drawn at random from the perfect cell, and the difference is added to the initial-state shift. A defect's cell is aligned with the perfect one on the levels of the half of the atoms that lie furthest from the defect. The atoms described are any hydroxyl's O, the nearest metal to any H on metal and, where electrons are trapped, the nearby metal or pair of metals whose spheres gain most s electrons in r²SCAN. Beside an H, those must also match the metals that hold the electrons in our DFT code. If that leaves no O or no metal, the most changed one is added, which is that within 4 Å whose 1s level the defect moves most, up or down. In, Ga and Zn count as bonded to O within 2.65, 2.35 and 2.5 Å, and to H within 2.45, 2.2 and 2.25, and H to O within 1.3.", "film's_making": "The film is modelled by 8 cubic, periodic and stoichiometric cells of 171 atoms, with no surface and no hydrogen of their own. A learned potential cooled each from a melt, at 10 K/ps from 1,900 to 700 K, at no pressure. r²SCAN relaxed the cells to zero pressure, though a cube keeps a shear stress of about 1 GPa, and aged them: it put a vacancy (neutral, and +2) or a proton at each O, or a hydride beside each metal atom, relaxed, undid that and relaxed again, and kept any form that was over 0.04 eV lower with no O–O or metal–metal bond. A wider search can still find lower ones. A sputtered or ALD film isn't made so, and its structure may differ.", "known_errors": "An initial-state shift can have the wrong sign beside a defect: in our first 450 or so defects, r²SCAN's hole added 0.4 to 1.0 eV at a hydroxyl, and took 0.3 to 1.0 eV from a metal with trapped electrons, 0.2 ± 0.1 from a hydride's metal and 0.1 ± 0.2 from an O beside a vacancy. Beside a charged defect that was alone, with no free carriers, the shifts would be roughly 0.2 eV higher for each positive charge and lower for each negative one, which can be 100% of them, and that isn't added. The few drawn atoms leave the zero of the shifts with a hole unsure by about 0.04 eV, or 8% of a shift of 0.5 eV. In five defects' cells, a cutoff of 600 eV or four k-points moved r²SCAN's shifts by at most 0.01 eV, or 2% of their mean size. Between gases, such shifts were within about 5% of those of PySCF with all electrons, though each metal had only two or three gases. No larger cell was tried, and no second code has repeated a film.", "lab_check": "Against hydroxyls' measured O 1s shifts in eight crystalline hydroxides and oxyhydroxides, r²SCAN's were 14% (0.16 eV) off on average, mostly too small, which passes our bar of 25%. LAK's and HSE06's were 12% off. In amorphous InGaZnO₄, ZnGa₂O₄ and ZnAl₂O₄, seven separations of O 1s from a metal's line, less the same in that metal's own oxide, were 92% (0.23 eV) off in r²SCAN, which misses that bar, though the sources themselves scatter by 0.1 to 0.3 eV. The shifts of metal–metal bonds in GaSe and InSe had the right sign and were 33% too small, but are too few for a test. No shift at a vacancy or a hydride was checked.", "series": "XPS shifts: added H atoms in amorphous In–Ga–Zn oxide (In:Ga:Zn = 1:2:1)", "cell": {"name": "cell 7, site 73", "atoms_with_no_defect": "In18 Ga36 Zn18 O99", "side_Å": 12.81, "film's_density_g/cm³": 5.66}, "charge": "−1", "hydrogen_is": "H on metal", "atoms_within_4_Å_of_the_defect_or_described_below,_by_their_numbers_in_this_cell,_xyz_in_Å": "H 171: 0.00 0.00 0.00; In 8: 0.70 1.49 -0.58; Ga 22: -1.56 -0.65 -0.63; O 137: -0.94 -1.85 0.69; O 138: -0.98 0.40 -2.25; Ga 31: 0.23 -1.48 2.06; O 128: 1.84 1.44 1.55; O 73: -0.95 2.80 -0.14; O 124: -0.24 0.03 2.95; O 123: -2.91 0.59 -0.20; O 153: 1.88 0.68 -2.23; O 85: 2.01 -1.54 1.64; Zn 66: 0.56 -0.58 -3.03; O 166: 0.37 -2.36 -2.32; Ga 52: -2.54 2.16 0.67; O 149: -2.42 -2.02 -1.54; Ga 24: 3.19 -0.05 1.94; O 154: 1.66 3.33 -0.42; Zn 60: 3.53 0.10 -1.33; O 169: -3.02 -0.70 2.38; Zn 67: -2.31 -2.49 2.02", "about_this_form": ["This form came from a search for H on metal, which usually isn't the lowest at this charge: in r²SCAN a hydroxyl beside a metal–metal bond is often lower.", "The film doesn't go back once this defect is undone, so its changes include a lasting rearrangement."], "atoms": [{"line": "O 1s of atom 137", "is": "the most changed O within 4 Å", "neighbours_(and_how_many_O_each_metal_has)": "Ga at 1.84 Å (4 O), Ga at 1.89 Å (4 O), Zn at 2.01 Å (4 O); H at 2.19 Å", "from_the_defect_Å": 2.19, "in_the_perfect_film": "Ga at 1.82 Å (4 O), Ga at 1.88 Å (4 O), In at 2.15 Å (5 O)", "moved_from_there_Å": 1.43, "initial-state_shift_in_r²SCAN_eV": -0.39, "of_which_the_change_from_the_perfect_film_eV": -0.8, "shift_with_the_hole_eV": {"r²SCAN": -0.47, "LAK": -0.52, "HSE06": -0.48}}, {"line": "In 3d of atom 8", "is": "the nearest metal to an H on metal", "neighbours": "O at 2.08, 2.15, 2.19, 2.42 and 2.61 Å; H at 1.75 Å; nearest metal Ga at 2.99 Å", "from_the_defect_Å": 1.75, "in_the_perfect_film": "O at 2.15, 2.15, 2.15, 2.20 and 2.22 Å; nearest metal Ga at 2.97 Å", "moved_from_there_Å": 0.42, "initial-state_shift_in_r²SCAN_eV": 0.58, "of_which_the_change_from_the_perfect_film_eV": 0.12, "shift_with_the_hole_eV": {"r²SCAN": 0.4, "LAK": 0.4, "HSE06": 0.41}}], "other_atoms_within_4_Å": {"columns": "the atom (and its neighbours), its distance from the defect in Å, its initial-state shift in r²SCAN, and the change in that from the perfect film, in eV", "rows": ["Ga 22 (4 O and 1 H, was 4 O) 1.81 0.40 0.19", "O 138 (InGa2Zn, was Ga2Zn) 2.49 0.29 -0.15", "Ga 31 (4 O) 2.55 -0.12 -0.31", "O 128 (In2Ga2) 2.81 -0.42 -0.01", "O 73 (InGa3) 2.96 0.47 0.32", "O 124 (In2Ga) 2.96 -0.37 0.11", "O 123 (Ga2Zn) 2.97 0.54 0.09", "O 153 (In2Zn2) 3.00 0.73 -0.09", "O 85 (Ga2Zn) 3.02 0.25 0.33", "Zn 66 (4 O) 3.14 0.09 -0.07", "O 166 (Ga2Zn) 3.33 0.27 0.13", "Ga 52 (4 O, was 5 O) 3.40 0.39 0.18", "O 149 (Ga2Zn) 3.51 0.28 -0.46", "Ga 24 (5 O) 3.73 -0.29 0.08", "O 154 (InGa2) 3.74 -0.09 0.16", "Zn 60 (4 O) 3.77 0.41 0.01", "O 169 (InGaZn) 3.91 -0.42 -0.27", "Zn 67 (4 O) 3.95 -0.30 -0.39"]}, "initial-state_shifts_in_r²SCAN_of_the_cell's_99_O": {"mean_change_from_the_perfect_film_of_the_12_within_4_Å_eV": -0.05, "greatest_eV": {"here": 0.81, "at_the_same_sites_in_the_perfect_film": 0.83}, "number_over_+0.8_eV": {"here": 2, "at_the_same_sites_in_the_perfect_film": 3}}, "rough_addition_to_the_shifts_beside_the_defect_if_it_were_alone,_with_no_background_or_free_carriers,_as_a_point_charge_in_the_film's_calculated_static_permittivity_eV": -0.21, "mean_seconds_for_one_hole_on_16_vCPUs,_with_the_last_two_starting_from_r²SCAN's_orbitals": {"the start in PBEsol": 286, "r²SCAN": 494, "LAK": 593, "HSE06": 2976}, "run_times": ["r²SCAN ground state, with core levels and field gradients, in VASP, 2 runs (171 to 172 atoms): 551 to 662 s each on 16 vCPUs (AMD EPYC).", "single points with a core hole in r²SCAN, then LAK, then HSE06, in VASP, 2 runs (172 atoms): 3,154 to 5,549 s each on 16 vCPUs (AMD EPYC, Intel Xeon).", "LAK ground state, with core levels and field gradients, in VASP (172 atoms): 921 s on 16 vCPUs (AMD EPYC).", "HSE06 ground state, with core levels and field gradients, in VASP (172 atoms): 3,385 s on 16 vCPUs (Intel Xeon)."]}